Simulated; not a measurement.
{"formula": "La2Au3Al4Ge", "space_group": "P-4m2", "property": "Bader charges", "method": {"name": "r²SCAN, with Bader's analysis of the density", "program": "our DFT code", "known_error": "In our tests on over 100 crystals, our DFT code's and VASP's mean charges of an element differed by 0.01 e in the median, and by about 0.3 e at most, in perchlorates, where our DFT code's match a calculation with all the electrons."}, "notes": ["Sites are numbered by element in the order of the structure's list, and are given only where an element's atoms differ by 0.05 e or more.", "A Bader charge is not an oxidation state: in a salt it's usually smaller, and in an alloy it also counts how the atoms share the space.", "Our own script averages the atoms' charges, and gives any maximum of the density on a bond between two like atoms of a non-metal or metalloid to those atoms.", "Electrons between the atoms, as in an electride, count as an atom's unless the density has a maximum there.", "The values leave out spin–orbit coupling."], "structure": {"cell": {"a": 4.455, "c": 10.42}, "sites": [["La", "2g", 0, 0.5, 0.2474], ["Au", "1a", 0, 0, 0], ["Au", "2g", 0, 0.5, 0.6284], ["Al", "1c", 0.5, 0.5, 0.5], ["Al", "1d", 0, 0, 0.5], ["Al", "2g", 0, 0.5, 0.8685], ["Ge", "1b", 0.5, 0.5, 0]], "relaxed_in": "r²SCAN", "starting_structure": "a calculated one from the Alexandria database"}, "values": {"mean_charges_e": {"La": 1.56, "Au": -2.68, "Al": 1.57, "Ge": -1.36}, "charges_of_unlike_sites_e": {"Au1": -2.06, "Au2": -2.99}, "mean_basin_volumes_Å3": {"La": 22.4, "Au": 33.2, "Al": 9.2, "Ge": 25.6}}, "ground_state": {"method": "r²SCAN", "program": "our DFT code", "energy_above_hull_meV_per_atom": 0, "magnetic_order": "none"}, "run_times": {"this_property": ["Our DFT code, r²SCAN single point with Bader charges (10 atoms, 432 k-points): 49 s on 4 vCPUs (AMD EPYC)."]}}